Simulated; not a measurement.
{"formula": "MnSn2S4", "space_group": "Cmmm", "property": "Mössbauer parameters", "of": {"nucleus": "119Sn"}, "method": {"name": "r²SCAN", "program": "dft", "known_error": "In our tests its isomer shifts missed 27 measured ones by 0.12 mm/s on average, and its splittings were typically a quarter off, and too large for tin(II)."}, "notes": ["The parameters are for atoms at rest. Velocities are for the γ ray of 23.87 keV. The splitting has the sign of eQVzz, for the excited level's tabulated quadrupole moment Q of −132 mb (Stone, IAEA, INDC(NDS)-0833, 2021).", "The hyperfine field rests on the calculated magnetic order, leaves out its orbital and dipolar parts, and isn't given as a value. At Sb in Pd₂MnSb it was 15% too large (Phys. Rev. C 13, OSTI 7362589).", "The isomer shift is against CaSnO₃ or SnO₂, from the density at the nucleus by a straight line that is fitted to the measured shifts of 27 sites. How well it ranks similar crystals hasn't been tested.", "Spin–orbit coupling is left out, which can move the gradients at and beside Sn. In our tests it moved some heavy elements' by next to nothing, and Bi's in Bi₂Se₃ by over half.", "The gradients are those of the magnetic state, whose order, uneven filling of the orbitals or slight distortion can give a site a gradient or an asymmetry that the structure's symmetry forbids.", "The remaining notes are on the crystal's structure and ground state.", "Without a U, r²SCAN can turn an insulating sulfide or selenide with moments into a metal, as r²SCAN did GaV₄S₈ in our tests, though most such metals had no gap in HSE06 either.", "r²SCAN can give a metal moments that are too large, or that the real one lacks, and can choose the wrong order."], "structure": {"cell": {"a": 7.906, "b": 10.501, "c": 3.793}, "sites": [["Mn", "2a", 0, 0, 0], ["Sn", "4f", 0.25, 0.25, 0.5], ["S", "4h", 0.218, 0, 0.5], ["S", "4i", 0, 0.2473, 0]], "relaxed_in": "r²SCAN", "starting_structure": "a calculated one from the Alexandria database"}, "values": {"sites": {"Sn": {"isomer_shift_mm_per_s": 2.77, "quadrupole_splitting_mm_per_s": 0.63, "Vzz_1e21_V_per_m2": -7.57, "asymmetry": 0.08, "Vzz_axis": "towards a neighbouring S", "contact_hyperfine_field_T": null}}}, "ground_state": {"method": "r²SCAN", "program": "dft", "energy_above_hull_meV_per_atom": 125, "magnetic_order": "antiferromagnetic"}, "notes_on_the_results": {"notes": ["At Sn the calculation gives a contact hyperfine field of zero.", "By Löwdin's projections, Sn's valence shell holds 1.58 s and 1.81 p electrons, of which the p orbital along the axis of Vzz holds 0.64 electrons, and the two across it 0.58 each on average. These counts move charge from anions to cations, so they compare only between sites with like neighbours, and to about 0.03 electron. In our tests an imbalance of under 0.2 electron followed the gradient poorly. In a few test crystals an s electron was worth about +3.6 mm/s of shift, and a p electron −0.4."]}, "run_times": {"this_property": ["r²SCAN single point with electric field gradients, 2 runs (14 atoms, spin-polarised): 24 s (300 k-points) and 30 s (576 k-points) on 16 vCPUs (AMD EPYC).", "r²SCAN single point (14 atoms, 320 k-points, spin-polarised): 27 s on 16 vCPUs (AMD EPYC).", "Together these used 22 vCPU-minutes."]}}